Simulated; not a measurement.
{"formula": "MnPtSb", "space_group": "F-43m", "property": "surface energy and work function", "of": {"face": "(1 0 0)", "termination": "half a plane of Pt, with MnSb at 1.55 Å beneath it as cut"}, "method": {"name": "r²SCAN on a slab", "program": "dft", "known_error": "In our r²SCAN tests on four faces of Fe and Ni, work functions were 0.25 to 1.0 eV too low, and Fe's mean surface energy matched measurement; other magnets' are untested."}, "notes": ["The slab was started in the crystal's magnetic order, and no other was tried at the face.", "The surface stress is rough: in our test on one face of a metal, it went from 0.8 to 1.9 N/m with the mesh and the thickness.", "The moments are sizes, for each element's outermost atoms, however deep those lie. Each is within a sphere whose radius is about 0.4 of its atom's shortest bond, so a change in that bond at the face changes the value by that alone.", "The cut leaves half of one plane on each side, and a face that ends in a whole plane can have very different values.", "The cut breaks 10.4 Mn–Pt (2.69 Å), 10.4 Mn–Sb (3.11 Å) and 10.4 Pt–Sb (2.69 Å) bonds per nm², for the two new faces together.", "The slab is bare and stoichiometric. A learned potential (PET-OMat) chose its cut and starting positions, from which r²SCAN relaxed it. A reconstruction may have been missed, and no other thickness was tried.", "The values leave out spin–orbit coupling.", "The remaining notes are on the crystal's structure and ground state.", "r²SCAN can give a metal moments that are too large, or that the real one lacks, and can choose the wrong order.", "r²SCAN's large moments on Mn made several metals' volumes over 5% too large in our tests."], "caution": "The crystal's structure or ground state is in some doubt; see the notes after the results.", "structure": {"cell": {"a": 6.213}, "sites": [["Mn", "4a", 0, 0, 0], ["Pt", "4c", 0.25, 0.25, 0.25], ["Sb", "4b", 0.5, 0.5, 0.5]], "relaxed_in": "r²SCAN", "starting_structure": "a measured one from the Crystallography Open Database", "slab": {"atoms": 24, "thickness_A": 12.4, "surface_cell": {"a": 6.21, "b": 6.21, "gamma": 90.0}}}, "values": {"surface_energy_J_per_m2": 1.24, "work_function_eV": 4.6, "tensile_surface_stress_averaged_over_directions_N_per_m": 0.6, "outer_atoms_move_out_from_slab_middle_A": {"Pt": -0.45}, "moment_within_spheres_of_topmost_atoms_μB": {"Mn": 4.15}, "their_moment_within_spheres_in_the_crystal_μB": {"Mn": 4.12}}, "ground_state": {"method": "r²SCAN", "program": "dft", "energy_above_hull_meV_per_atom": 0, "magnetic_order": "ferromagnetic"}, "notes_on_the_results": {"notes": ["The remaining notes are on the crystal's structure and ground state.", "Learned potentials relaxed some other structures of this formula and put them higher, and DFT didn't calculate them, so one may still be lower."]}, "run_times": {"this_property": ["The learned potential PET-OMat, first guess at the structure, which DFT may not use (3 atoms): 7 s on 4 vCPUs (Intel Xeon).", "The learned potential PET-OMat, screening and relaxations of candidate slabs, 3 runs (at most 96 atoms): from 28 s (1 face) to 59 s (7 faces) on 16 vCPUs, summing to 1.9 min.", "r²SCAN relaxation in a fixed cell, 3 runs (spin-polarised, cell with vacuum): from 24 s (12 atoms, 81 k-points, 4 steps) to 67 s (24 atoms, 36 k-points, 5 steps) on 16 vCPUs (AMD EPYC), summing to 2.5 min.", "r²SCAN single point, 4 runs (spin-polarised): from 22 s (12 atoms, 169 k-points, cell with vacuum) to 54 s (15 atoms, 117 k-points, cell with vacuum) on 16 vCPUs (AMD EPYC), summing to 2.9 min.", "r²SCAN single point, 2 runs (3 atoms, spin-polarised): 86 s (3,211 k-points) and 2.9 min (3,510 k-points) on 4 vCPUs (AMD EPYC).", "Together these used 2.2 vCPU-hours.", "These runs were for 3 cuts of its faces together."]}}